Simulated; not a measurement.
{"formula": "MgGa2Te3Se", "space_group": "P1", "property": "spin–orbit splittings at the band edges", "method": {"name": "r²SCAN with spin–orbit coupling", "program": "dft", "known_error": "In our tests on 11 semiconductors with no atom heavier than tellurium, r²SCAN's split-off energies were typically 5% under the measured ones (in Carrier and Wei, arXiv:cond-mat/0403409), while its gaps are usually too narrow, and its spin splittings have had only one test against measurement (Sakano et al., arXiv:1205.3005)."}, "notes": ["The bands, and so the gap, were made self-consistent with spin–orbit coupling, with no atom moved.", "Coordinates of k are in the reciprocal axes of the conventional cell.", "The remaining notes are on the crystal's structure and ground state.", "The gap in r²SCAN+rVV10 is typically 20 to 30% too narrow, by our tests.", "With spin–orbit coupling a gap in r²SCAN+rVV10 is usually too narrow, so it needn't be nearer the real one than the gap without."], "structure": {"cell": {"a": 6.035, "b": 6.106, "c": 7.112, "alpha": 115.06, "beta": 113.86, "gamma": 91.01}, "sites": [["Mg", "1a", 0, 0, 0], ["Ga", "1a", 0.5273, 0.5286, 0.0087], ["Ga", "1a", 0.7612, 0.2862, 0.5197], ["Te", "1a", 0.1496, 0.1425, 0.7354], ["Te", "1a", 0.4024, 0.8855, 0.2875], ["Te", "1a", 0.9106, 0.4336, 0.2848], ["Se", "1a", 0.621, 0.6266, 0.7463]], "relaxed_in": "r²SCAN+rVV10", "starting_structure": "a calculated one from the Open Quantum Materials Database"}, "values": {"r²SCAN_gap_without_the_coupling_eV": 1.94, "r²SCAN_gap_with_the_coupling_eV": 1.72, "valence_top_at": "near k = (0.03, −0.03, 0.03)", "conduction_bottom_at": "near k = (0, 0.02, −0.5)", "valence_split_off_energy_eV": 0.73, "valence_spin_splitting_meV": 18, "valence_spin_splitting_coefficient_α_eV_Å": 0.31, "conduction_spin_splitting_meV": 14, "conduction_spin_splitting_coefficient_α_eV_Å": 0.33}, "ground_state": {"method": "r²SCAN+rVV10", "program": "dft", "energy_above_hull_meV_per_atom": 43, "magnetic_order": "none"}, "notes_on_the_results": {"notes": ["Without the coupling, the valence edge at Γ has three levels within 207 meV. With it, the second pair of levels there lies 110 meV lower than the first, and the third 799 meV lower. That fits one threefold level which the crystal field has split, with a split-off energy of 726 meV, though the levels' orbitals weren't examined.", "Without the coupling, the conduction edge isn't a threefold level that lies clear of the other bands, so it gets no split-off energy.", "Spins at the valence edge: the band's two branches lie 18 meV apart. The edge lies 0.050 Å⁻¹ from Γ, where time reversal makes them meet, and 4.8 meV higher than the band there. Near Γ they part by 2αk, with a linear coefficient α of 0.31 eV Å roughly along [1 −3 −1], 0.08 roughly along [3 2 1], and next to nothing at right angles to both. The edge's offset is partly in a direction with less splitting, and parts the levels only as 0.030 Å⁻¹ would at the largest α. The spins keep mostly to one axis, roughly along [3 −1 3]. Their component along it makes up 100% of their squared length, with each direction of k weighted by its splitting squared. But the spin–orbit field that splits the branches keeps less to one axis than the spins do, since they follow it more fully along some axes than along others. The field's share, which is the largest α² over the sum of α² along α's three principal axes, is 93%, and counts as the overall share. Rashba's pattern makes up 35% of the spins' squared length, with the same weights.", "Spins at the conduction edge: the band's two branches lie 14 meV apart. The edge lies 0.024 Å⁻¹ from the zone-boundary point k = (0, 0, 0.5), where time reversal makes them meet, and 3.5 meV lower than the band there. Near that point they part by 2αk, with a linear coefficient α of 0.33 eV Å roughly along [1 2 2], 0.24 along [1 −3 2], and next to nothing at right angles to both. The spins turn the opposite way to k as k goes round the point, in Dresselhaus's pattern. Their component along any one axis makes up at most 66% of their squared length, with each direction of k weighted by its splitting squared. Rashba's pattern makes up 4% of the spins' squared length, with the same weights."]}, "run_times": {"this_property": ["r²SCAN single point, 2 runs (7 atoms): 13 s (48 k-points) and 28 s (180 k-points) on 4 vCPUs (AMD EPYC).", "r²SCAN single point with band energies (7 atoms, 48 k-points, bands at 196 k-points): 15 s on 16 vCPUs (AMD EPYC).", "r²SCAN single point with band energies (7 atoms, 48 k-points, bands at 60 k-points): 23 s on 4 vCPUs (AMD EPYC).", "r²SCAN+SOC single point with band energies (7 atoms, 48 k-points, with a search for the band edges over many further k-points): 35 s on 16 vCPUs (AMD EPYC).", "Together these used 18 vCPU-minutes."]}}